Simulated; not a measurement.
{"formula": "Rb2V4O9", "space_group": "P4_2/m", "property": "band gap and magnetic moments under pressure", "method": {"name": "r²SCAN+U (U = 1 eV on V), from cells of slightly less and more volume with the shape and atoms relaxed, at 0 K", "program": "dft", "known_error": "In our tests of r²SCAN on nine mostly stiff crystals without moments, the gap's dE/d ln V was on average 1.0 eV from the measured one and its dE/dP 7 meV per GPa, though a soft crystal's error per GPa can be many times that, and those tests say nothing of a magnet's slopes."}, "notes": ["The remaining notes are on the crystal's structure and ground state.", "r²SCAN+U can choose the wrong magnetic order, or give one to a crystal that really has none.", "A U can give moments to a compound with one d electron that really has none, as it does the metal SrVO₃, and VO₂, whose ions really pair."], "caution": "Some of these results are doubtful; see the notes after them.", "structure": {"cell": {"a": 5.657, "c": 14.894}, "sites": [["Rb", "4j", 0.2465, 0.2692, 0], ["V", "8k", 0.1457, 0.2881, 0.3008], ["O", "2e", 0, 0, 0.25], ["O", "8k", 0.1878, 0.6231, 0.2869], ["O", "8k", 0.2275, 0.7749, 0.0967]], "relaxed_in": "r²SCAN+U (U = 1 eV on V)", "starting_structure": "a calculated one from the Materials Project"}, "values": {"gap_slope_with_pressure_meV_per_GPa": -1.4, "gap_slope_with_log_volume_eV": 0.05, "least_direct_gap_slope_with_log_volume_eV": 0.07, "log_moment_slope_with_log_volume": 0.1, "hydrostatic_bulk_modulus_GPa": 38.7}, "ground_state": {"method": "r²SCAN+U", "program": "dft", "energy_above_hull_meV_per_atom": 0, "band_gap_eV": 2.22, "magnetic_order": "antiferromagnetic", "kind_of_order_is_decided_in_this_method": false}, "notes_on_the_results": {"notes": ["With 2% less and more volume (steps of 0.02 in ln V), and the shape and atoms relaxed, in the same magnetic order, the pressure changes by +0.83 and −0.72 GPa, which is a bulk modulus of 38.7 GPa. Each 1% of volume changes a by 0.26% and c by 0.48%.", "The r²SCAN+U gap changes by −1 meV when squeezed and by +1 meV when stretched, so dE/d ln V is 0.05 eV and dE/dP is −1.4 meV per GPa.", "The gap stays direct, so the least direct gap has nearly the same slope.", "The integral of the spin density's size, which is 0.31 μB per atom, changes by −0.20% when squeezed and by +0.18% when stretched, so d ln m/d ln V is 0.10.", "Its elastic constants didn't settle whether the structure is mechanically stable, and these results are for it with its symmetry kept.", "A slope of under 1 eV in the volume is within the method's error, so even its sign is unsure.", "The remaining notes are on the crystal's structure and ground state.", "The magnetic order is undecided, since the lowest states are too close to rank with confidence."]}, "run_times": {"this_property": ["r²SCAN+U relaxation in a fixed cell, 5 runs (60 atoms, 75 k-points, spin-polarised): from 46 s (1 step) to 1.8 min (6 steps) on 16 vCPUs (AMD EPYC), summing to 6.6 min.", "r²SCAN+U single point with band energies, 3 runs (60 atoms, 75 k-points, bands at 24 k-points, spin-polarised): 63 to 64 s each on 16 vCPUs (AMD EPYC), summing to 3.2 min.", "Together these used 2.6 vCPU-hours."]}}